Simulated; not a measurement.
{"formula": "NiCr2O4", "space_group": "Ima2", "property": "vacancy", "of": {"defect": "Ni vacancy", "charge": 0}, "method": {"name": "r²SCAN+U (U = 2.4 eV on Ni and 1 eV on Cr) supercell, relaxed in a fixed cell", "program": "dft", "known_error": ""}, "notes": ["It is in an antiferromagnetic supercell of 112 atoms that repeats every 11.7 Å.", "With a U, the energy of elemental Ni has a shift that is fitted to measured formation enthalpies.", "In the compound the chemical potential of Ni is at most its element's, and wherever it is lower, the vacancy costs less by as much.", "Only the neutral defect was calculated, though in a crystal with a gap a charged one may cost less.", "The remaining notes are on the crystal's structure and ground state.", "In our tests on oxides, the gap in r²SCAN with a U missed measured ones by 0.5 eV on average, and was about as often too wide as too narrow.", "r²SCAN+U can choose the wrong magnetic order, or give one to a crystal that really has none.", "With a U, an order of the d orbitals can distort a crystal far more than it really does."], "caution": "Some of these results are doubtful; see the notes after them.", "structure": {"cell": {"a": 6.063, "b": 8.172, "c": 5.83}, "sites": [["Ni", "4b", 0.25, 0.1336, 0], ["Cr", "4a", 0, 0, 0.4994], ["Cr", "4b", 0.25, 0.7484, 0.2444], ["O", "4b", 0.25, 0.5045, 0.224], ["O", "4b", 0.25, 0.5085, 0.7734], ["O", "8c", 0.0291, 0.7428, 0.9958]], "relaxed_in": "r²SCAN+U (U = 2.4 eV on Ni and 1 eV on Cr)", "starting_structure": "a measured one from the Crystallography Open Database"}, "values": {"formation_energy_with_its_atom_put_in_its_element_eV": 3.34, "element_as": "Ni's fitted energy", "change_of_net_moment_muB": 2.1}, "ground_state": {"method": "r²SCAN+U", "program": "dft", "energy_above_hull_meV_per_atom": 22, "magnetic_order": "antiferromagnetic", "kind_of_order_is_decided_in_this_method": false}, "notes_on_the_results": {"notes": ["Relaxing moves the nearest atoms: 4 O by 0.08 to 0.20 Å outwards.", "The crystal's gap in r²SCAN+U is 2.33 eV, and the vacancy leaves 2.0 empty states about 0.2 eV above the valence band.", "If Ni's charge in the crystal is +2, as was assumed, its vacancy leaves two holes. A U can hold them on single atoms, so relaxations were started with them on chosen atoms, and with none chosen. In the lowest, no single atom with a U takes up much of them. Every start ended in that state. No start put a lone hole on a single anion. Other placements may be lower.", "A learned potential (PET-OMat) gave DFT its first guess. It also pushed the atoms around this vacancy to look for other minima, and the lowest that it reached in that way led DFT to a higher form. Two further starting structures for DFT had a new bond between two of the vacancy's anions. Those gave no clearly lower form. Also relaxed: the same site from a pushed guess, 0.11 eV higher (its largest move is Ni's 1.69 Å and its shortest new contact is Ni–O at 2.10 Å).", "The remaining notes are on the crystal's structure and ground state.", "The crystal's structure is within 0.1 Å of space group Imma.", "The crystal's relaxation began in space group I4_1/amd with 14 atoms in the primitive cell, and didn't keep that symmetry.", "The magnetic order is undecided, since the lowest states are too close to rank with confidence.", "In rougher runs, whose k-points may differ, another magnetic order lies only 0.6 meV per Ni or Cr atom above the one that is given, and has a gap in r²SCAN+U that is about 0.5 eV narrower."]}, "run_times": {"this_property": ["The learned potential PET-OMat, relaxations of a supercell with a vacancy (111 atoms, 1 defect position): 83 s on 16 vCPUs (AMD EPYC).", "r²SCAN+U single point, 8 runs (spin-polarised): from 16 s (28 atoms, 32 k-points) to 4.1 min (111 atoms, 16 k-points) on 16 vCPUs (AMD EPYC), summing to 20 min.", "r²SCAN+U relaxation in a fixed cell, 13 runs (8 k-points, spin-polarised): from 3.6 min (112 atoms, 5 steps) to 21 min (111 atoms, 19 steps) on 16 vCPUs (AMD EPYC), summing to 2.6 h.", "Together these used 47 vCPU-hours.", "Its runs, timed or not, include those on the perfect crystal, but not any shared ones behind its element's energy."]}}